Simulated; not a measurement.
{"formula": "MoS2", "space_group": "P6_3/mmc", "property": "point defect", "of": {"defect": "Bi on Mo's site"}, "method": {"name": "HSE06 supercell at one k-point, with the atoms relaxed from where r²SCAN+rVV10 left them after a search in PBEsol, and corrected for its size, with r²SCAN+rVV10's changes of energy in a larger supercell of 114 atoms", "program": "VASP 6.6.1, with our DFT code for the band gap and the permittivities, our DFT code for the step to the valence-band top and the gap's change on relaxing, and pydefect 0.10.1 for the correction", "known_error": "This sort of defect wasn't checked systematically, but donors' levels deeper than 0.1 eV were 0.3 eV from measured ones on average, and anion vacancies' 0.5 eV; those tests had no larger supercell and no relaxation in the hybrid. This method failed a later check on impurities of many sorts, though it would have passed without the cases in Ge. It missed 11 of 52 measured levels, and we allowed at most a fifth. With each missed one put at a band edge, it was off by 17% of the gap on average, and a guess of mid-gap by 24%. That leaves out 54 more, which it hadn't settled or hadn't been run for. Of the 33 in hosts other than Ge it missed 2, and was off by 9%, against that guess's 24%. Any check of this hybrid's levels against measurement, here or in the notes, used r²SCAN's step from the supercell's highest filled level to the valence-band top. None was repeated with the hybrid's own step, which is used here. That step is calculated in our DFT code, and is taken to be the same in VASP."}, "notes": ["Charges from +1 to −3 were calculated, in a supercell of 54 atoms whose images lie 9.5 Å apart. There, at one mean-value k-point, away from Γ, VASP relaxed 21 defect structures with PBEsol, and then, with r²SCAN+rVV10, the best at each charge that the defect held. A relaxation stops, often at its first step in the second functional, once it is predicted to gain under 4 meV more in the first or 8 meV in the second, and that gain is counted. One that runs out of steps may have up to 50 meV left. The size correction (after Kumagai and Oba) uses a static permittivity of 5.8 to 14.8 by axis."], "caution": "Some of these results are doubtful; see the notes after them.", "values": {"host_band_gap_eV": 1.33, "stable_charges": [0, -1, -2], "further_charges_may_be_stable": true, "transition_levels": [{"charges": "0/-1", "above_valence_band_eV": 0.28, "below_conduction_band_eV": 1.05}, {"charges": "-1/-2", "above_valence_band_eV": 1.31, "below_conduction_band_eV": 0.02}], "capture_of_a_carrier": {"charge_before": 0, "captures": "electron", "zero_phonon_line_eV": 1.05, "relaxation_energy_eV": 0.03, "mean_phonon_energy_meV": null, "huang_rhys_factor": null, "classical_barrier_to_nonradiative_capture_eV": null, "emission_peak_if_radiative_eV": 1.03, "emission_width_at_300_K_eV": 0.09}}, "structure": {"cell": {"a": 3.173, "c": 12.435}, "sites": [["Mo", "2c", "1/3", "2/3", 0.25], ["S", "4f", "1/3", "2/3", 0.6249]], "relaxed_in": "r²SCAN+rVV10", "starting_structure": "a measured one from the Crystallography Open Database"}, "ground_state": {"method": "r²SCAN+rVV10", "program": "our DFT code", "energy_above_hull_meV_per_atom": 0, "magnetic_order": "none"}, "notes_on_the_results": {"notes": ["VASP then relaxed the perfect cell and five of the defect's structures in HSE06, on the same lattice but without dispersion forces. The perfect cell's atoms moved by up to 0.02 Å, which gained 0.19 eV, and the defect's structures were given the same moves beforehand. The valence-band top is the perfect cell's highest level, moved by HSE06's own step from its k-point to the true top. The gap of 1.33 eV is HSE06's by our DFT code on r²SCAN's structure, less the 0.14 eV by which relaxing narrowed it in the crystal's own cell. The step from the perfect cell's highest filled level to the valence-band top is 0.36 eV, by two HSE06 runs in our DFT code: the relaxed perfect supercell at its one k-point, and the crystal's own cell on a k-mesh, with its atoms given that part of the supercell's moves which keeps the crystal's symmetry. Having only one k-point shifts that level, usually downwards through the exact exchange, and counting the step from it cancels that error.", "With r²SCAN+rVV10, VASP also relaxed the states that are stable or nearly so in a larger supercell, of 114 atoms whose images lie 13.8 Å apart, and corrected them likewise. That changed their energies by −0.41 eV at 0, −0.59 eV at −1, −0.52 eV at −2 and −0.30 eV at −3. HSE06 wasn't run in that cell, and its energies at those charges are given the same changes. A still larger cell might move a level by up to as much again, either way.", "Not every state passed its checks in the larger supercell: at a charge of +1, a filled level lies too near an empty one there to be sure that it holds its electrons. So that cell gives no settled energy at a charge of +1. Any figure for that charge is only rough, and takes its change from the nearest states that passed, as −0.41 eV at +1.", "At so high a charge as −3, a cell of twice the volume isn't known to be more accurate than the first, so what rests on its change there is less sure.", "As the Fermi level rises through the gap, the defect's charge goes from 0 to −1, then −2. (0/−1) lies 0.28 eV above the valence-band top and 1.05 eV below the conduction-band bottom. (−1/−2) lies 1.31 eV above the valence-band top and 0.02 eV below the conduction-band bottom. It isn't known whether the defect can turn positive.", "At a charge of 0, with one unpaired electron and 80% of the atoms' spin on four Mo, it has 6 S at 2.58 to 2.64 Å, where Mo had 6 S at 2.39 Å. At a charge of −1, it has 6 S at 2.59 to 2.64 Å, where Mo had 6 S at 2.39 Å. At a charge of −2, with one unpaired electron and 68% of the atoms' spin on four Mo and four S, it has 6 S at 2.63 to 2.65 Å, where Mo had 6 S at 2.39 Å.", "The defect's own relaxation in HSE06 gained 0.01 eV at +1, 0.01 eV at 0, 0.01 eV at −1, 0.01 eV at −2 and 0.01 eV at −3.", "At a charge of 0 the defect can capture an electron from the conduction-band bottom, which frees 1.05 eV. The atoms then move, by 0.7 amu^½ Å in mass-weighted distance, and give 0.03 eV to phonons, so the emission peaks at 1.03 eV. They relax too little within the cell for the phonons' energy to be told from noise, but by a classical estimate the band is 0.09 eV wide at half its height at 300 K. As it came, that energy is 36 meV, for a Huang–Rhys factor of 0.8, which is only for information. The two states' parabolas cross 9.1 eV up, which is the classical barrier to capture without light. Any error in HSE06's gap passes into these energies. With so little relaxation the barrier can't be told from noise either. In our one test, HSE06 put the emission of C in GaN 0.6 eV too low.", "Spin–orbit coupling is left out, and could move a level in the 6p shell of Bi by half an eV or more, though hardly one in its 6s shell. That near the conduction-band bottom, and at so high a charge, (−1/−2) may not lie in the gap at all, given the error of the correction for the cell's size.", "At a charge of −1 the larger supercell changed the energy by far more than is usual, so the two cells may have relaxed to different structures, and the energies and levels there are less sure. Only the nearest neighbours are listed, so longer bonds may be left out.", "In r²SCAN another spin lay about as low at a charge of −1. The hybrid wasn't run with that spin, so such a charge may be more stable than it seems here.", "The remaining notes are on the crystal's structure and ground state.", "At its size, the gap in r²SCAN+rVV10 is typically 20 to 40% too narrow, by our tests, and can be under half the real one."]}, "run_times": {"this_property": ["Our DFT code, r²SCAN single point, 2 runs (6 atoms): 4 s (98 k-points) and 9 s (432 k-points) on 4 vCPUs (Intel Xeon).", "Our DFT code, r²SCAN single point with band energies, 4 runs (6 atoms): from 7 s (98 k-points, bands at 8 k-points) to 11 s (98 k-points, bands at 79 k-points) on 4 vCPUs (Intel Xeon), summing to 34 s.", "Our DFT code, HSE06 single point with band energies (6 atoms, 243 k-points, bands at 4 k-points): 47 s on 16 vCPUs (Intel Xeon).", "Our DFT code, r²SCAN DFPT Γ-point phonons, permittivity and Born charges with their ground state (6 atoms, 243 k-points, further k-points of its own for the field's response): 12 s on 16 vCPUs (Intel Xeon).", "pydefect, finite-size charge corrections, 33 runs: 2 to 3 s each on 4 vCPUs (AMD EPYC), summing to 84 s.", "Our DFT code, HSE06 single point of the perfect supercell for the step to the valence-band top (54 atoms, 1 k-point): 14 s on 16 vCPUs (Intel Xeon).", "Our DFT code, HSE06 single point with band edges, on the relaxed atoms, for the step to the valence-band top (6 atoms, 162 k-points): 8 s on 16 vCPUs (Intel Xeon).", "Our DFT code, HSE06 single point with band edges for the step to the valence-band top (6 atoms, 162 k-points): 7 s on 16 vCPUs (Intel Xeon).", "Its runs, timed or not, include those on the perfect crystal, and the semilocal search for the defect's structures."]}}